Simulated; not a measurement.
{"series": "Adatoms on Ta(110) with Mn in a quarter of its top layer", "what_changes": "the adatom", "about": "These values are gathered from the members' own records, and the series may have further members that aren't given here. A pair of members is compared in the methods that have both. The methods disagree on it if two put it in opposite orders, each by more than any stated margin, and it's otherwise too close to tell if one is within that margin. Signs are counted likewise. A percentage is null where the mean size is within the margin. Agreement between methods doesn't show that they're right.", "quantities": [{"quantity": "barrier for hopping, in the easiest direction, in eV", "methods_and_checks": ["Plane-wave PAW in the DFT code. Sites and paths were searched on a learned potential that was corrected to each member's first method, and were converged in every semilocal one, while any hybrid's values are single points. A barrier for hopping is the highest saddle on the lowest route that was found from the adatom's lowest site to a copy of it, less that site's energy. On flat faces, mostly of metals, r²SCAN+rVV10's barriers have a median error of 26% against 87 measurements, which misses our mark of 20%. No strained, capped, alloyed or partly covered metal was among them."], "members": [{"member": "Co", "note": "Its own record lists a doubt. In PBEsol its slab has a lower, reconstructed top layer, from which any adsorption energy counts.", "PBEsol": 1.095, "r²SCAN+rVV10": 0.841, "RPBE": 0.732}, {"member": "Cu", "note": "Its own record lists a doubt. In PBEsol its slab has a lower, reconstructed top layer, from which any adsorption energy counts.", "PBEsol": 0.661, "r²SCAN+rVV10": 0.536, "RPBE": 0.495}, {"member": "Mo", "note": "Its own record lists a doubt, and the adatom is only metastable on the surface. In PBEsol its slab has a lower, reconstructed top layer, from which any adsorption energy counts.", "PBEsol": 1.811, "r²SCAN+rVV10": 1.292, "RPBE": 1.495}, {"member": "Ru", "note": "Its own record lists a doubt. In PBEsol its slab has a lower, reconstructed top layer, from which any adsorption energy counts.", "PBEsol": 1.199, "r²SCAN+rVV10": 0.872, "RPBE": 0.732}, {"member": "W", "note": "Its own record lists a doubt. In PBEsol its slab has a lower, reconstructed top layer, from which any adsorption energy counts.", "PBEsol": 2.065, "r²SCAN+rVV10": 1.544, "RPBE": 1.527}], "agreement": {"margin": 0.02, "all methods": {"on_each_member's_sign": {"agree": 5, "disagree": 0}, "on_each_pair's_order": {"agree": 9, "disagree": 0, "too_close_to_tell": 1}}, "r²SCAN+rVV10 against PBEsol": {"on_each_member's_sign": {"agree": 5, "disagree": 0}, "on_each_pair's_order": {"agree": 10, "disagree": 0}, "mean_difference": -0.349, "mean_absolute_difference_as_percent_of_the_mean_size": 25.6, "mean_absolute_difference_in_changes_between_members_as_percent_of_their_mean_size": 30.0}, "RPBE against PBEsol": {"on_each_member's_sign": {"agree": 5, "disagree": 0}, "on_each_pair's_order": {"agree": 9, "disagree": 0, "too_close_to_tell": 1}, "mean_difference": -0.37, "mean_absolute_difference_as_percent_of_the_mean_size": 27.1, "mean_absolute_difference_in_changes_between_members_as_percent_of_their_mean_size": 25.4}}}, {"quantity": "barrier for exchange with a surface atom, in eV", "methods_and_checks": ["Plane-wave PAW in the DFT code. Sites and paths were searched on a learned potential that was corrected to each member's first method, and were converged in every semilocal one, while any hybrid's values are single points. In an exchange the adatom takes a surface atom's place, and that atom becomes the adatom. On flat faces, mostly of metals, r²SCAN+rVV10's barriers have a median error of 26% against 87 measurements, which misses our mark of 20%. No strained, capped, alloyed or partly covered metal was among them."], "members": [{"member": "Co", "note": "Its own record lists a doubt. In PBEsol its slab has a lower, reconstructed top layer, from which any adsorption energy counts.", "r²SCAN+rVV10": 0.977}, {"member": "Cu", "note": "Its own record lists a doubt. In PBEsol its slab has a lower, reconstructed top layer, from which any adsorption energy counts.", "PBEsol": 0.926, "r²SCAN+rVV10": 1.338, "RPBE": 1.082}, {"member": "Mo", "note": "Its own record lists a doubt, and the adatom is only metastable on the surface. In PBEsol its slab has a lower, reconstructed top layer, from which any adsorption energy counts.", "PBEsol": 0.403, "r²SCAN+rVV10": 0.853, "RPBE": 0.686}, {"member": "Ru", "note": "Its own record lists a doubt. In PBEsol its slab has a lower, reconstructed top layer, from which any adsorption energy counts.", "PBEsol": 0.31, "r²SCAN+rVV10": 0.982, "RPBE": 0.53}, {"member": "W", "note": "Its own record lists a doubt. In PBEsol its slab has a lower, reconstructed top layer, from which any adsorption energy counts.", "PBEsol": 0.343, "r²SCAN+rVV10": 0.778, "RPBE": 0.404}], "agreement": {"margin": 0.02, "all methods": {"on_each_member's_sign": {"agree": 4, "disagree": 0}, "on_each_pair's_order": {"agree": 4, "disagree": 2}}, "PBEsol against r²SCAN+rVV10": {"on_each_member's_sign": {"agree": 4, "disagree": 0}, "on_each_pair's_order": {"agree": 4, "disagree": 2}, "mean_difference": -0.492, "mean_absolute_difference_as_percent_of_the_mean_size": 49.8, "mean_absolute_difference_in_changes_between_members_as_percent_of_their_mean_size": 43.9}, "RPBE against r²SCAN+rVV10": {"on_each_member's_sign": {"agree": 4, "disagree": 0}, "on_each_pair's_order": {"agree": 5, "disagree": 1}, "mean_difference": -0.312, "mean_absolute_difference_as_percent_of_the_mean_size": 31.6, "mean_absolute_difference_in_changes_between_members_as_percent_of_their_mean_size": 53.8}}}, {"quantity": "adsorption energy, in eV", "methods_and_checks": ["Plane-wave PAW in the DFT code. Sites and paths were searched on a learned potential that was corrected to each member's first method, and were converged in every semilocal one, while any hybrid's values are single points. An adsorption energy is from the clean slab and the free atom, and is negative where the atom binds. Against 26 measured adsorption energies of metal atoms, nearly all on metals, r²SCAN+rVV10's median error is 26% (0.53 eV; always guessing the measured median gives 15%), and it binds too strongly in 21. That misses our mark of 10%."], "members": [{"member": "Co", "note": "Its own record lists a doubt. In PBEsol its slab has a lower, reconstructed top layer, from which any adsorption energy counts.", "PBEsol": -5.76, "r²SCAN+rVV10": -4.725, "RPBE": -4.345}, {"member": "Cu", "note": "Its own record lists a doubt. In PBEsol its slab has a lower, reconstructed top layer, from which any adsorption energy counts.", "PBEsol": -4.082, "r²SCAN+rVV10": -4.082, "RPBE": -3.271}, {"member": "Mo", "note": "Its own record lists a doubt, and the adatom is only metastable on the surface. In PBEsol its slab has a lower, reconstructed top layer, from which any adsorption energy counts.", "PBEsol": -6.443, "r²SCAN+rVV10": -5.032, "RPBE": -5.071}, {"member": "Ru", "note": "Its own record lists a doubt. In PBEsol its slab has a lower, reconstructed top layer, from which any adsorption energy counts.", "PBEsol": -7.774, "r²SCAN+rVV10": -6.679, "RPBE": -6.096}, {"member": "W", "note": "Its own record lists a doubt. In PBEsol its slab has a lower, reconstructed top layer, from which any adsorption energy counts.", "PBEsol": -7.89, "r²SCAN+rVV10": -6.695, "RPBE": -6.288}], "agreement": {"margin": 0.02, "all methods": {"on_each_member's_sign": {"agree": 5, "disagree": 0}, "on_each_pair's_order": {"agree": 9, "disagree": 0, "too_close_to_tell": 1}}, "r²SCAN+rVV10 against PBEsol": {"on_each_member's_sign": {"agree": 5, "disagree": 0}, "on_each_pair's_order": {"agree": 9, "disagree": 0, "too_close_to_tell": 1}, "mean_difference": 0.947, "mean_absolute_difference_as_percent_of_the_mean_size": 14.8, "mean_absolute_difference_in_changes_between_members_as_percent_of_their_mean_size": 31.0}, "RPBE against PBEsol": {"on_each_member's_sign": {"agree": 5, "disagree": 0}, "on_each_pair's_order": {"agree": 10, "disagree": 0}, "mean_difference": 1.38, "mean_absolute_difference_as_percent_of_the_mean_size": 21.5, "mean_absolute_difference_in_changes_between_members_as_percent_of_their_mean_size": 20.4}}}]}